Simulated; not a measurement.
{"formula": "BaSr2Fe2N4", "space_group": "Immm", "property": "magnetocrystalline anisotropy and orbital moments", "method": {"name": "r²SCAN with spin–orbit coupling, in the projected form, by second variation", "program": "dft", "known_error": "Our tests hardly cover such a crystal, and so don't give its error. r²SCAN has no unique form for spins that can tilt. On 60 random magnets with small cells, in the DFT code but with older PAW data and coarser k-meshes, the spin–orbit part in its multicollinear form, which we trust less, differed from the projected form's by a median of 21%, and had the other sign for 6. In the projected form, second variation came within 10% of self-consistent runs for 56 of the 58 of those that had both."}, "notes": ["The anisotropy is for 0 K, and includes the dipolar energy. We haven't tested the orbital moments against measurements.", "An element's sites are numbered as they come in the structure.", "The remaining notes are on the crystal's structure and ground state.", "r²SCAN can choose the wrong magnetic order, or give one to a crystal that really has none."], "caution": "Some of these results are doubtful; see the notes after them.", "structure": {"cell": {"a": 5.189, "b": 5.687, "c": 11.424}, "sites": [["Ba", "2a", 0, 0, 0], ["Sr", "4j", 0.5, 0, 0.2174], ["Fe", "4i", 0, 0, 0.3971], ["N", "4h", 0, 0.238, 0.5], ["N", "4i", 0, 0, 0.2454]], "relaxed_in": "r²SCAN", "starting_structure": "a calculated one, made by putting other elements into a structure from the Materials Project or the Crystallography Open Database and relaxing it with the learned potential PET-OMat"}, "values": {"anisotropy_constant_MJ_per_m3": 0.074, "anisotropy_energy_meV_per_magnetic_atom": 0.039, "easy_axis": "[0.04 1 0]", "hard_axis": "[1 −0.03 0]", "direction_is_clear_of_the_known_error": false, "orbital_moments_μB": {"spins along [0.04 1 0]": {"Fe": 0.03, "N2": 0.002}, "spins along c": {"Fe": 0.034, "N2": -0.007}}}, "ground_state": {"method": "r²SCAN", "program": "dft", "energy_above_hull_meV_per_atom": 31, "magnetic_order": "antiferromagnetic"}, "notes_on_the_results": {"notes": ["In the calculated order, spins are opposed in all of the Fe–Fe pairs at 2.35 Å. The real crystal's pattern can be another.", "These values may be far off, even in sign, since it is an insulator whose Fe has 4 of one spin's d orbitals, and 1 of the other's, over 80% full.", "Spin–orbit coupling is added to the collinear state by second variation. In r²SCAN the spin moments within atomic spheres are Fe ±1.75, N2 ±0.08 μB. Without spin–orbit coupling, and on a rough k-mesh, the gap is about 0.5 eV.", "The easiest direction comes out as [0.04 1 0]. Spins along c cost 0.0390 meV per magnetic atom more, and along [1 −0.03 0], the hardest, 0.2270. The barrier between the first two is K = 0.074 MJ/m³, to within about 0.001 from the k-points and their smearing. K is less than semilocal functionals usually miss by in an insulator, so which direction is easier isn't settled. The order has less symmetry than the crystal, and this is for the domain whose spins are reversed by the shortest step along [1 −1 1] and kept by that along [111].", "In meV per magnetic atom, the energy along c less that along [0.04 1 0] is made of +0.0263 from spin–orbit coupling in second variation and +0.0127 from the dipolar fields between the atoms (without a sample's shape). Half the change in each element's spin–orbit energy is Ba −0.0237, Sr +0.0185, Fe +0.0292, N +0.0016. That splits what two elements cause together equally between them, and would add up to the first part if second order were exact.", "Orbital moments are means over a site's atoms, projected on orthogonalised (Löwdin) atomic orbitals, in second variation, and positive where parallel to the atom's spin.", "The dipolar part is summed over the spin density of the run without spin–orbit coupling. It leaves out each atom's field on itself, taking an atom to be all the points that lie nearest to it. With touching spheres as the atoms, it would be +0.0180 meV per magnetic atom, in place of +0.0127.", "In its projected form, r²SCAN sees the spin density only along the direction that is being tested, so a tilt of the spins away from that direction has no exchange field.", "The finest k-mesh has 384 points, with a smearing of 0.05 eV. The directions are compared by their free energies at that smearing. The PAW data and the cutoff, of 561 eV, are the defaults of the DFT code.", "The remaining notes are on the crystal's structure and ground state.", "Without a U, the gap in r²SCAN of a compound with moments on an open d shell can be several times too narrow."]}, "run_times": {"this_property": ["r²SCAN single point (18 atoms, 48 k-points, spin-polarised): 18 s on 4 vCPUs (Intel Xeon).", "NumPy and SciPy, dipolar sum over the spin density: 9 s on 4 vCPUs (Intel Xeon).", "r²SCAN single point with force-theorem magnetic anisotropy, continued from the converged state (18 atoms, 48 k-points, 384-point k-mesh for the non-self-consistent bands, spin-polarised): 4.0 min on 4 vCPUs (Intel Xeon).", "Together these used 18 vCPU-minutes."]}}